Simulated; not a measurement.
{"series": "Ions by the loss of Me from MMe(NH2)2, in the gas", "what_changes": "the central atom, M", "about": "These values are gathered from the members' own records, and the series may have further members that aren't given here. A pair of members is compared in the methods that have both. The methods disagree on it if two put it in opposite orders, each by more than any stated margin, and it's otherwise too close to tell if one is within that margin. Signs are counted likewise. A percentage is null where the mean size is within the margin. Agreement between methods doesn't show that they're right.", "quantities": [{"quantity": "the threshold at 0 K of dissociative attachment, with the electron on what is lost, in eV", "methods_and_checks": ["A threshold is the least energy that an electron has to bring for the parts at rest, with no barrier or resonance calculated, and a negative one means that the step gives out energy. Single points in PySCF, in a triple-zeta basis with diffuse functions (quadruple zeta for CCSD(T)), on ωB97X-D3(BJ) structures, with a shared spin–orbit shift and, unless the value is vertical, zero-point energy. A member may never have been made. Each ion has the lowest form that any start reached. Other isomers weren't searched for, and may lie lower. Thresholds of attachment aren't checked against measurements."], "members": [{"member": "e⁻ + BMe(NH2)2 → B(NH2)2 + CH3⁻", "ωB97M-V": 4.5, "PBE0-D3(BJ)": 4.41, "r²SCAN-D4": 4.23, "B2GP-PLYP-D3(BJ)": 4.43, "CCSD(T)": 4.4}, {"member": "e⁻ + AlMe(NH2)2 → Al(NH2)2 + CH3⁻", "ωB97M-V": 3.72, "PBE0-D3(BJ)": 3.56, "r²SCAN-D4": 3.48, "B2GP-PLYP-D3(BJ)": 3.61, "CCSD(T)": 3.57}, {"member": "e⁻ + GaMe(NH2)2 → Ga(NH2)2 + CH3⁻", "ωB97M-V": 3.32, "PBE0-D3(BJ)": 3.33, "r²SCAN-D4": 3.21, "B2GP-PLYP-D3(BJ)": 3.37, "CCSD(T)": 3.34}, {"member": "e⁻ + InMe(NH2)2 → In(NH2)2 + CH3⁻", "ωB97M-V": 2.73, "PBE0-D3(BJ)": 2.69, "r²SCAN-D4": 2.53, "B2GP-PLYP-D3(BJ)": 2.72, "CCSD(T)": 2.7}, {"member": "e⁻ + SiMe(NH2)2 → Si(NH2)2 + CH3⁻", "ωB97M-V": 1.47, "PBE0-D3(BJ)": 1.84, "r²SCAN-D4": 1.84, "B2GP-PLYP-D3(BJ)": 1.67, "CCSD(T)": 1.54}, {"member": "e⁻ + GeMe(NH2)2 → Ge(NH2)2 + CH3⁻", "ωB97M-V": 0.92, "PBE0-D3(BJ)": 1.17, "r²SCAN-D4": 1.14, "B2GP-PLYP-D3(BJ)": 1.04, "CCSD(T)": 0.95}, {"member": "e⁻ + SnMe(NH2)2 → Sn(NH2)2 + CH3⁻", "ωB97M-V": 0.8, "PBE0-D3(BJ)": 0.98, "r²SCAN-D4": 0.95, "B2GP-PLYP-D3(BJ)": 0.8, "CCSD(T)": 0.76}], "agreement": {"margin": 0.05, "all methods": {"on_each_member's_sign": {"agree": 7, "disagree": 0}, "on_each_pair's_order": {"agree": 21, "disagree": 0}}, "PBE0-D3(BJ) against ωB97M-V": {"on_each_member's_sign": {"agree": 7, "disagree": 0}, "on_each_pair's_order": {"agree": 21, "disagree": 0}, "mean_difference": 0.0743, "mean_absolute_difference_as_percent_of_the_mean_size": 6.3, "mean_absolute_difference_in_changes_between_members_as_percent_of_their_mean_size": 13.4}, "r²SCAN-D4 against ωB97M-V": {"on_each_member's_sign": {"agree": 7, "disagree": 0}, "on_each_pair's_order": {"agree": 21, "disagree": 0}, "mean_difference": -0.0114, "mean_absolute_difference_as_percent_of_the_mean_size": 8.9, "mean_absolute_difference_in_changes_between_members_as_percent_of_their_mean_size": 17.2}, "B2GP-PLYP-D3(BJ) against ωB97M-V": {"on_each_member's_sign": {"agree": 7, "disagree": 0}, "on_each_pair's_order": {"agree": 21, "disagree": 0}, "mean_difference": 0.0257, "mean_absolute_difference_as_percent_of_the_mean_size": 3.2, "mean_absolute_difference_in_changes_between_members_as_percent_of_their_mean_size": 7.4}, "CCSD(T) against ωB97M-V": {"on_each_member's_sign": {"agree": 7, "disagree": 0}, "on_each_pair's_order": {"agree": 21, "disagree": 0}, "mean_difference": -0.0286, "mean_absolute_difference_as_percent_of_the_mean_size": 2.5, "mean_absolute_difference_in_changes_between_members_as_percent_of_their_mean_size": 5.3}}}, {"quantity": "the threshold at 0 K of dissociative ionisation, in eV", "methods_and_checks": ["A threshold is the least energy that an electron has to bring for the parts at rest, with no barrier or resonance calculated, and a negative one means that the step gives out energy. Single points in PySCF, in a triple-zeta basis with diffuse functions (quadruple zeta for CCSD(T)), on ωB97X-D3(BJ) structures, with a shared spin–orbit shift and, unless the value is vertical, zero-point energy. A member may never have been made. Each ion has the lowest form that any start reached. Other isomers weren't searched for, and may lie lower. The check that follows covers only the members that are marked as within it. On 16 measured thresholds of dissociative ionisation (of halomethanes, three hydrides and three carbonyls), ωB97M-V is off by a mean of 0.25 eV (2.1%), which passes the limit of 3% that was set beforehand, as do its trends."], "members": [{"member": "e⁻ + BMe(NH2)2 → B(NH2)2⁺ + CH3 + 2 e⁻", "ωB97M-V": 10.2, "PBE0-D3(BJ)": 10.22, "r²SCAN-D4": 10.06, "B2GP-PLYP-D3(BJ)": 10.16, "CCSD(T)": 10.28}, {"member": "e⁻ + AlMe(NH2)2 → Al(NH2)2⁺ + CH3 + 2 e⁻", "ωB97M-V": 10.24, "PBE0-D3(BJ)": 10.2, "r²SCAN-D4": 10.11, "B2GP-PLYP-D3(BJ)": 10.17, "CCSD(T)": 10.28}, {"member": "e⁻ + GaMe(NH2)2 → Ga(NH2)2⁺ + CH3 + 2 e⁻", "ωB97M-V": 9.95, "PBE0-D3(BJ)": 9.88, "r²SCAN-D4": 9.82, "B2GP-PLYP-D3(BJ)": 9.91, "CCSD(T)": 10.04}, {"member": "e⁻ + InMe(NH2)2 → In(NH2)2⁺ + CH3 + 2 e⁻", "ωB97M-V": 9.42, "PBE0-D3(BJ)": 9.28, "r²SCAN-D4": 9.18, "B2GP-PLYP-D3(BJ)": 9.33, "CCSD(T)": 9.44}, {"member": "e⁻ + SiMe(NH2)2 → Si(NH2)2⁺ + CH3 + 2 e⁻", "ωB97M-V": 9.8, "PBE0-D3(BJ)": 9.85, "r²SCAN-D4": 9.68, "B2GP-PLYP-D3(BJ)": 9.75, "CCSD(T)": 9.87}, {"member": "e⁻ + GeMe(NH2)2 → Ge(NH2)2⁺ + CH3 + 2 e⁻", "ωB97M-V": 9.66, "PBE0-D3(BJ)": 9.64, "r²SCAN-D4": 9.51, "B2GP-PLYP-D3(BJ)": 9.64, "CCSD(T)": 9.74}, {"member": "e⁻ + SnMe(NH2)2 → Sn(NH2)2⁺ + CH3 + 2 e⁻", "ωB97M-V": 9.35, "PBE0-D3(BJ)": 9.26, "r²SCAN-D4": 9.13, "B2GP-PLYP-D3(BJ)": 9.2, "CCSD(T)": 9.35}], "agreement": {"margin": 0.05, "all methods": {"on_each_member's_sign": {"agree": 7, "disagree": 0}, "on_each_pair's_order": {"agree": 18, "disagree": 0, "too_close_to_tell": 3}}, "PBE0-D3(BJ) against ωB97M-V": {"on_each_member's_sign": {"agree": 7, "disagree": 0}, "on_each_pair's_order": {"agree": 18, "disagree": 0, "too_close_to_tell": 3}, "mean_difference": -0.0414, "mean_absolute_difference_as_percent_of_the_mean_size": 0.6, "mean_absolute_difference_in_changes_between_members_as_percent_of_their_mean_size": 18.6}, "r²SCAN-D4 against ωB97M-V": {"on_each_member's_sign": {"agree": 7, "disagree": 0}, "on_each_pair's_order": {"agree": 19, "disagree": 0, "too_close_to_tell": 2}, "mean_difference": -0.161, "mean_absolute_difference_as_percent_of_the_mean_size": 1.6, "mean_absolute_difference_in_changes_between_members_as_percent_of_their_mean_size": 12.4}, "B2GP-PLYP-D3(BJ) against ωB97M-V": {"on_each_member's_sign": {"agree": 7, "disagree": 0}, "on_each_pair's_order": {"agree": 20, "disagree": 0, "too_close_to_tell": 1}, "mean_difference": -0.0657, "mean_absolute_difference_as_percent_of_the_mean_size": 0.7, "mean_absolute_difference_in_changes_between_members_as_percent_of_their_mean_size": 11.5}, "CCSD(T) against ωB97M-V": {"on_each_member's_sign": {"agree": 7, "disagree": 0}, "on_each_pair's_order": {"agree": 20, "disagree": 0, "too_close_to_tell": 1}, "mean_difference": 0.0543, "mean_absolute_difference_as_percent_of_the_mean_size": 0.6, "mean_absolute_difference_in_changes_between_members_as_percent_of_their_mean_size": 9.5}}}, {"quantity": "the threshold at 0 K of dissociative attachment, with the electron on what remains, in eV", "methods_and_checks": ["A threshold is the least energy that an electron has to bring for the parts at rest, with no barrier or resonance calculated, and a negative one means that the step gives out energy. Single points in PySCF, in a triple-zeta basis with diffuse functions (quadruple zeta for CCSD(T)), on ωB97X-D3(BJ) structures, with a shared spin–orbit shift and, unless the value is vertical, zero-point energy. A member may never have been made. Each ion has the lowest form that any start reached. Other isomers weren't searched for, and may lie lower. Thresholds of attachment aren't checked against measurements."], "members": [{"member": "e⁻ + BMe(NH2)2 → B(NH2)2⁻ + CH3", "ωB97M-V": 4.49, "PBE0-D3(BJ)": 4.44, "r²SCAN-D4": 4.24, "B2GP-PLYP-D3(BJ)": 4.41, "CCSD(T)": 4.3}, {"member": "e⁻ + AlMe(NH2)2 → Al(NH2)2⁻ + CH3", "ωB97M-V": 2.65, "PBE0-D3(BJ)": 2.55, "r²SCAN-D4": 2.47, "B2GP-PLYP-D3(BJ)": 2.6, "CCSD(T)": 2.54}, {"member": "e⁻ + GaMe(NH2)2 → Ga(NH2)2⁻ + CH3", "ωB97M-V": 1.91, "PBE0-D3(BJ)": 1.91, "r²SCAN-D4": 1.73, "B2GP-PLYP-D3(BJ)": 1.91, "CCSD(T)": 1.9}, {"member": "e⁻ + InMe(NH2)2 → In(NH2)2⁻ + CH3", "ωB97M-V": 0.98, "PBE0-D3(BJ)": 0.92, "r²SCAN-D4": 0.7, "B2GP-PLYP-D3(BJ)": 0.85, "CCSD(T)": 0.88}, {"member": "e⁻ + SnMe(NH2)2 → Sn(NH2)2⁻ + CH3", "ωB97M-V": 0.79, "PBE0-D3(BJ)": 0.77, "r²SCAN-D4": 0.63, "B2GP-PLYP-D3(BJ)": 0.71, "CCSD(T)": 0.7}], "agreement": {"margin": 0.05, "all methods": {"on_each_member's_sign": {"agree": 5, "disagree": 0}, "on_each_pair's_order": {"agree": 10, "disagree": 0}}, "PBE0-D3(BJ) against ωB97M-V": {"on_each_member's_sign": {"agree": 5, "disagree": 0}, "on_each_pair's_order": {"agree": 10, "disagree": 0}, "mean_difference": -0.046, "mean_absolute_difference_as_percent_of_the_mean_size": 2.1, "mean_absolute_difference_in_changes_between_members_as_percent_of_their_mean_size": 2.6}, "r²SCAN-D4 against ωB97M-V": {"on_each_member's_sign": {"agree": 5, "disagree": 0}, "on_each_pair's_order": {"agree": 10, "disagree": 0}, "mean_difference": -0.21, "mean_absolute_difference_as_percent_of_the_mean_size": 9.7, "mean_absolute_difference_in_changes_between_members_as_percent_of_their_mean_size": 3.4}, "B2GP-PLYP-D3(BJ) against ωB97M-V": {"on_each_member's_sign": {"agree": 5, "disagree": 0}, "on_each_pair's_order": {"agree": 10, "disagree": 0}, "mean_difference": -0.068, "mean_absolute_difference_as_percent_of_the_mean_size": 3.1, "mean_absolute_difference_in_changes_between_members_as_percent_of_their_mean_size": 3.2}, "CCSD(T) against ωB97M-V": {"on_each_member's_sign": {"agree": 5, "disagree": 0}, "on_each_pair's_order": {"agree": 10, "disagree": 0}, "mean_difference": -0.1, "mean_absolute_difference_as_percent_of_the_mean_size": 4.6, "mean_absolute_difference_in_changes_between_members_as_percent_of_their_mean_size": 4.2}}}]}